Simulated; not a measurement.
{"formula": "CaPdF6", "space_group": "R-3", "property": "relaxed structure and formation energy", "method": {"name": "r²SCAN", "program": "dft", "known_error": "On oxides and halides in our tests, it missed measured formation enthalpies by 0.07 eV per atom and volumes by 1% on average. Its competing phases and elements may have used any of our builds. Put on one zero, their energies agreed within 0.13 meV per atom in nine of ten, but about one magnetic run in fifty ended in another state."}, "notes": ["The hull is built from a list of measured and predicted phases of these elements, in the same method. Most of those were relaxed by a learned potential and then loosely by DFT, which in a few left the potential's cell as it was.", "In our tests the cohesive energies of 22 transition metals missed by 0.4 eV per atom on average, and a compound carries its elements' errors in proportion.", "The formation energy is relative to fcc Ca, fcc Pd (ferromagnetic in r²SCAN, unlike the real metal; the moments lower that metal by about 10 meV per Pd atom) and F₂ molecules.", "Our list of phases has no other structure of this formula, so none was compared.", "In our tests on compounds of Rh, Ir, Pd, Pt or Au with oxygen or a halogen, the gap in r²SCAN was typically 30 to 50% narrower than HSE06's, which may itself be too wide."], "structure": {"cell": {"a": 5.184, "c": 14.659}, "sites": [["Ca", "3a", 0, 0, 0], ["Pd", "3b", 0, 0, 0.5], ["F", "18f", 0.0373, 0.3653, 0.2432]], "relaxed_in": "r²SCAN", "before_relaxation": {"source": "a measured one from the Crystallography Open Database", "space_group": "R-3", "cell": {"a": 5.19, "c": 14.59}, "sites": [["Ca", "3a", 0, 0, 0], ["Pd", "3b", 0, 0, 0.5], ["F", "18f", 0.0143, 0.3727, 0.2367]]}}, "values": {"formation_energy_eV_per_atom": -2.527, "energy_above_hull_meV_per_atom": 0, "cohesive_energy_eV_per_atom": 3.96, "band_gap_eV": 2.7, "gap_is_direct": true, "least_direct_gap_eV": 2.7, "density_g_per_cm3": 3.8, "volume_Å3_per_atom": 14.22, "magnetic_order": "none", "dimensions_of_bonding": 3, "is_polar": false, "nearest_neighbours_Å": {"Pd–F": 1.91, "Ca–F": 2.27}, "neighbours": {"Ca": "6 F at 2.27 Å [CaF₆ octahedron]", "Pd": "6 F at 1.91 Å [PdF₆ octahedron]", "F": "1 Pd at 1.91 Å and 1 Ca at 2.27 Å"}, "shortest_distances_of_other_pairs_Å": {"Ca–Pd": 3.86}, "lowest_mixture_of_other_formulas": [{"formula": "PdF4", "space_group": "I4_1md", "share_of_atoms": 0.625, "formation_energy_eV_per_atom": -1.362, "structure_is_from": "the Materials Project"}, {"formula": "CaF2", "space_group": "Fm-3m", "share_of_atoms": 0.375, "formation_energy_eV_per_atom": -4.245, "structure_is_from": "the Materials Project"}], "energy_above_that_mixture_meV_per_atom": -84}, "measured": ["Measured at an unlisted temperature: a = 5.190 Å and c = 14.590 Å (Henkel and Hoppe, Zeitschrift für anorganische und allgemeine Chemie 359, 160, 1968; COD 1537399). The relaxed volume is 0.2% larger. In the measured cell, the relaxed fractional coordinates put every atom within 0.18 Å of its measured place.", "Measured: density 3.8 g/cm³ (LiSbF6 type, direct density measurement).", "Measured: density 3.81 g/cm³ (LiSbF6 type, X-ray).", "Measured: volume 14.18 Å³/atom (diffraction)."], "notes_on_the_results": {"notes": ["DFT reaches this structure both by itself and after a learned potential has taken the relaxation's first steps. No distortion of lower symmetry was looked for, except any that an order of spins or orbitals brings, so the crystal may be unstable against one.", "Through its 6 F, Ca shares corners with 6 Pd. Through its 6 F, Pd shares corners with 6 Ca.", "The relaxed crystal is itself among the listed phases, one from the Materials Project, and the Materials Project or the COD lists a sample in its space group.", "No moments survive from a start with parallel spins.", "The band gap is direct, at the zone-boundary point k = (0, 0.5, 1). The valence bands are as high at the zone-boundary point k = (0.5, 0, 0.5), to within 0.01 eV. Here k is in the reciprocal axes of the conventional cell."]}, "run_times": {"relaxation_and_ground_state": ["r²SCAN single point, 3 runs (8 atoms): from 6 s to 10 s (both of those: 98 k-points, spin-polarised) on 4 vCPUs (Intel Xeon 6975P-C), summing to 24 s.", "r²SCAN relaxation, 2 runs (8 atoms): 7 s (4×4×4 k-mesh, 5 steps) and 8 s (98 k-points, 6 steps) on 4 vCPUs (Intel Xeon).", "r²SCAN single point with band energies, 3 runs (8 atoms, 98 k-points): from 3 s (bands at 30 k-points) to 7 s (bands at 92 k-points) on 4 vCPUs, summing to 14 s.", "Together these used 3.5 vCPU-minutes."]}}